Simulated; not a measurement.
{"formula": "TlHgAsS3", "space_group": "Cmce", "property": "refractive index and optical absorption", "method": {"name": "r²SCAN+rVV10 by independent particles, moved to HSE06's gap, without excitons, local fields, phonons or spin–orbit coupling", "program": "dft", "known_error": "In our tests on 54 crystals with direct gaps over 1.2 eV, it missed the refractive index measured below the gap by 3% on average, while Abbe numbers were about a quarter too high, and absorption near the edge was often only half the measured."}, "notes": ["If p, d or f levels of Tl and Hg form a band edge, spin–orbit coupling mixes them, which can brighten a weak or forbidden transition, though not one that parity forbids, and can shrink the spread between polarisations.", "The onsets share the error of HSE06's gap. In our tests on 150 semiconductors to which it gave 1 to 4 eV, HSE06 missed the measured gap by 0.3 eV on average, and was up to about 1 eV too narrow in ionic ones.", "Coordinates of k are in the reciprocal axes of the conventional cell.", "The remaining notes are on the crystal's structure and ground state.", "The gap in r²SCAN+rVV10 is typically 20 to 30% too narrow, by our tests."], "caution": "Some of these results are doubtful; see the notes after them.", "structure": {"cell": {"a": 8.156, "b": 9.096, "c": 16.223}, "sites": [["Tl", "8f", 0, 0.1627, 0.0498], ["Hg", "8e", 0.25, 0.3313, 0.25], ["As", "8f", 0, 0.0768, 0.3917], ["S", "8f", 0, 0.1403, 0.2591], ["S", "16g", 0.2191, 0.0774, 0.606]], "relaxed_in": "r²SCAN+rVV10", "starting_structure": "a measured one from the Crystallography Open Database"}, "values": {"refractive_index_at_long_wavelengths": 2.73, "electronic_permittivity": 7.46, "refractive_index_at_589_nm": 3.02, "refractive_index_at_589_nm_by_polarisation": {"along a": 2.98, "along b": 3.07, "along c": 3.01}, "birefringence_at_long_wavelengths": 0.025, "birefringence_at_589_nm": 0.09, "abbe_number": null, "onset_of_direct_absorption_at_1_per_μm_eV": 2.49, "onset_above_band_gap_eV": 0.42, "onset_of_direct_absorption_at_10_per_μm_eV": 2.98, "direct_absorption_at_589_nm_per_μm": 0, "efficiency_of_an_ideal_solar_cell_0.5_μm_thick_by_direct_absorption_percent": 10.2}, "ground_state": {"method": "r²SCAN+rVV10", "program": "dft", "energy_above_hull_meV_per_atom": 1, "magnetic_order": "none"}, "notes_on_the_results": {"notes": ["Every transition is moved up by 0.55 eV, which makes the least direct gap 2.47 eV, as in HSE06. The band gap in HSE06 is 2.07 eV, and without phonons nothing is absorbed between the two.", "The transition across r²SCAN+rVV10's least direct gap, at a point near k = (0, 0.47, 0), is weak: its Kane energy 2|p|²/m is 0.67 eV, as a mean over polarisations (0.00 along a, 2.0 along b and 0.00 along c). The first transition at that point whose mean Kane energy is 1 eV or more lies 0.63 eV higher.", "Some polarisation reaches 1 per μm at 2.47 eV, and at 2.69 eV all of them do, a spread of 0.22 eV. By axis, it is first reached at 2.69 eV along a, 2.47 eV along b and 2.48 eV along c.", "Up to 9 eV, the mean ε₂, smoothed by 0.1 eV, has peaks of 11 at 4.6 eV and 9.2 at 5.6 eV.", "The mean index rises by 0.3847 from 656 to 486 nm, for an Abbe number of 5.3, which doesn't count, since the crystal absorbs at or near those wavelengths.", "Sunlight (AM1.5G) offers 13.1 mA/cm² above the band gap of 2.07 eV, of which a film 500 nm thick on a mirror, with no reflection at its front, absorbs 6.3 by direct transitions. With only the radiative loss of a perfect absorber with that gap, a film's efficiency would be 10.2%. With so indirect a gap a real film also absorbs with a phonon's help, as silicon does, and could be far more efficient.", "Spin–orbit coupling, which is left out, narrows the least direct gap by 0.07 eV, and may move the onsets by as much.", "The remaining notes are on the crystal's structure and ground state.", "Learned potentials relaxed some other structures of this formula and put them higher, and DFT didn't calculate them, so one may still be lower."]}, "run_times": {"this_property": ["HSE06 single point with band energies (24 atoms, 16 k-points, bands at 7 k-points): 38 s on 32 vCPUs (AMD EPYC).", "r²SCAN+rVV10 single point with independent-particle optics (24 atoms, 30 k-points, 242 bands, k·p interpolation between the k-points): 2.0 min on 4 vCPUs (AMD EPYC).", "r²SCAN+rVV10 single point with independent-particle optics (24 atoms, 30 k-points, 1 k-point for the optics, 42 empty bands): 54 s on 4 vCPUs (AMD EPYC).", "Together these used 32 vCPU-minutes."]}}